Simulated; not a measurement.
{"formula": "Li3Nb6O11", "space_group": "P-3m1", "property": "orbital make-up of the electronic states", "method": {"name": "r²SCAN, with Löwdin's projections of the states", "program": "our DFT code", "known_error": "In our tests on 61 crystals, our DFT code and VASP agreed within 0.05 eV on a centre and 1 point on a share nine times in ten, but another choice of orbitals often changes a share by 10 to 60% of itself, and typically moves a centre by 0.1 eV, or by 0.3 for an early metal's d and 0.7 for a metal's p."}, "notes": ["Our DFT code projects the states on free atoms' orbitals, made orthogonal by Löwdin's method, and our own script averages over energy, so counts and shares are approximate.", "A shell's centre is the mean energy of the middle 80% of its filled states, over all its element's atoms, and its marks are the means around their 10% and 90% points. Its count includes its share of the bonds, so a formally empty shell has one too.", "What a shell has below the lowest energy that is counted, as in the 2s bands of N, O and F, is left out, so its count can be short.", "Energies are from the Fermi level, and states are counted down to −12 eV. A shell may have gaps between its marks, so its centre is a mean and needn't be a level. Weight in a distant band can pull a mark far out, and the centre too.", "Densities of states are of both spins, and are converged to about 5%, except beside narrow peaks and in dips. Those at the Fermi level are averaged over about 0.1 eV, so beside a steep edge they take in its tail.", "The rest of the states lies in shells that aren't named, such as most elements' outer s, or in no orbital, as between the atoms. Most metals' empty p shells aren't projected on, so their neighbours' counts and shares take in part of that weight.", "The remaining notes are on the crystal's structure and ground state.", "Without a U, r²SCAN can turn an insulating oxide or halide with moments into a metal.", "r²SCAN can give a metal moments that are too large, or that the real one lacks, and can choose the wrong order."], "caution": "The crystal's structure or ground state is in some doubt; see the notes after the results.", "values": {"filled_shells": {"Nb 4d": {"electrons_per_atom": 3.2, "centre_eV": -3.94, "lower_mark_eV": -7.1, "upper_mark_eV": -0.5}, "O 2p": {"electrons_per_atom": 4.9, "centre_eV": -4.98, "lower_mark_eV": -7.0, "upper_mark_eV": -3.2}}, "states_at_the_fermi_level_per_eV_per_atom": 0.037, "mean_states_per_eV_per_atom_in_ranges_from_the_fermi_level": {"−1.5 to 0 eV": 0.26, "−0.3 to 0 eV": 0.31, "0 to 0.3 eV": 0.17, "0 to 1.5 eV": 0.14}, "shares_at_the_fermi_level_percent": {"Nb 4d": 79, "O 2p": 18, "the rest": 3}, "states_at_the_fermi_level_per_eV_per_atom_of_its_element": {"Nb 4d": 0.098, "O 2p": 0.013}}, "structure": {"cell": {"a": 6.065, "c": 7.31}, "sites": [["Li", "1a", 0, 0, 0], ["Li", "2d", "1/3", "2/3", 0.0823], ["Nb", "6i", 0.1578, 0.8422, 0.6622], ["O", "2d", "1/3", "2/3", 0.8073], ["O", "3f", 0.5, 0, 0.5], ["O", "6i", 0.1554, 0.8446, 0.1836]], "relaxed_in": "r²SCAN", "starting_structure": "a calculated one from the Materials Project"}, "ground_state": {"method": "r²SCAN", "program": "our DFT code", "energy_above_hull_meV_per_atom": 121, "magnetic_order": "ferromagnetic", "kind_of_order_is_decided_in_this_method": false}, "notes_on_the_results": {"notes": ["Within 1.5 eV of the Fermi level the density of states, per eV and atom and averaged over about 0.1 eV, is highest (0.70) at −0.30 eV. It stays above half of that from −0.38 to −0.18 eV. Unaveraged, it is under 0.002, as in a gap or a very light band, from about +0.68 to +1.13 eV.", "The remaining notes are on the crystal's structure and ground state.", "The magnetic order is undecided, since the lowest states are too close to rank with confidence."]}, "run_times": {"this_property": ["Our DFT code, r²SCAN single point with density of states (20 atoms, 245 k-points, 1,521-point k-mesh for the density of states, spin-polarised): 53 s on 16 vCPUs (AMD EPYC)."]}}